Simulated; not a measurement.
{"material": "amorphous SiO₂/largely crystalline HfO₂ with an oxide layer of 75% Y and 25% Rb", "family": "dipole layers between amorphous silica and largely crystalline hafnia", "design": {"dopant": "Y", "codopant": "Rb", "share": 25}, "added_cations_1e14_per_cm2": {"Rb": 1.81, "Y": 5.44}, "method": "Learned potentials made this structure. NEP89 quenched the two films, and PET-MAD relaxed them, and then, with every mass set to 25 u, melted the middle of the stack at 5000 K, held it at 3200 K for 4.5 ps, cooled it to 1400 K in 9 ps and then to 100 K, and relaxed it. r²SCAN at 500 eV (PAW, Γ point, dipole correction) then relaxed it for up to 12 steps, towards 0.12 eV/Å. Atoms tagged 0 stayed where the potentials put them, and those tagged 2 moved as one body. The undoped stacks' and crystalline oxides' values were calculated beforehand in the DFT code, with the same PAW files. A threshold shift is the vacuum step of a blank, which is the same stack with a layer of HfO₂, less this stack's.", "check_against_measurements": "This method missed its check: for six elements, differences between mean shifts were 0.32 V off, where 0.25 was allowed and predicting no change gives 0.44. That supports a large change's direction, and not its size. The other quantities are unchecked. No measured shift was compared for Rb. Measured with Y alone, in other stacks: −0.14 V for 0.1 nm of its oxide, and −0.22 V for 0.7 nm (Zheng et al., IEEE Transactions on Electron Devices, 2022).", "limits": "There is no silicon channel, gate metal or fixed charge, and the layer was put at the interface by hand. The potentials have no explicit long-range electrostatics. PET-MAD's energies favour large dipoles more than r²SCAN's do, so it probably exaggerates differences between layers. The slab's free faces can set its gap. The melt's height is fixed by an assumed volume for each oxide, which the added thickness mostly repeats.", "note": "This is one small glass. Its step scatters from glass to glass by 0.6 to 1.2 V, depending on the layer, so only the mean of many is a prediction. A state's shares are as the DFT code divides it among the atoms, and another division would give other shares.", "zero_of_the_shifts": "The blank only adds HfO₂ to HfO₂, which should shift nothing, yet its vacuum step lies 0.26 ± 0.05 V from that of the stack with no layer, for an unknown cause. So the zero of these shifts is unsure by about that much, and those from the blank were mostly more negative than the measured ones.", "threshold_shift_of_all_cells_V": {"mean": -1.014, "standard_error": 0.09, "cells": 125, "mean_from_the_stack_with_no_layer": -0.749}, "r2SCAN": {"vacuum_step_hafnia_less_silica_eV": -1.456, "slab_gap_eV": 4.047, "highest_filled_state_shares": {"O": 0.95, "Si": 0.04, "Hf": 0.0, "Y": 0.01, "Rb": 0.0}, "lowest_empty_state_shares": {"O": 0.39, "Si": 0.0, "Hf": 0.61, "Y": 0.0, "Rb": 0.0}, "threshold_shift_V": 0.505, "largest_force_left_eV_per_angstrom": 0.088, "dopants": {"Rb": {"effective_coordination_number": 4.75, "oxygen_bond_angstrom": 2.855, "share_of_its_oxygens_on_Si": 0.67, "share_of_its_oxygens_on_Hf": 0.42}, "Y": {"effective_coordination_number": 5.27, "oxygen_bond_angstrom": 2.261, "share_of_its_oxygens_on_Si": 0.63, "share_of_its_oxygens_on_Hf": 0.48}}, "Si_O_Si_bridges": 40, "oxygens_on_one_Si": 16, "O_O_bonds": 0}, "structure_from_the_learned_potentials": {"cell_angstrom": [10.5, 10.5, 29.0], "elements": "O O O O Si O O Si O O O Si O O Si O O Si O O O O O O O O O O Si O Si O Si O O Si O Si O O O O Si O Si O O Si O O Si Si Si O O Si O O O O O Si Si O Si Si O Si Si Si O O O O O O O O O O Hf Hf Hf Hf Hf O Hf O O Hf Hf O O O O O O O O Hf O O O Hf Hf O Hf O O Hf Hf O Hf O O Hf O O O O O O Hf O O Hf Hf Hf O O Hf Hf Hf O Hf O O O O O O O O O O O Y O Rb Y O O Rb Y Y O Y O Y O O O", "tags": "010000101011000010001100101101100111011101101010101010001111111000110110212121212221211122121222221122121221111222212111122112112111222211111221111111111111111111", "positions_angstrom": [[1.927, 1.31, 7.503], [8.374, 1.14, 14.898], [3.949, 4.829, 5.732], [0.362, 1.265, 5.382], [1.901, 1.433, 5.87], [4.692, 8.739, 5.248], [7.796, 9.53, 13.675], [2.369, 4.428, 5.862], [10.343, 1.836, 11.973], [0.579, 6.617, 7.306], [9.863, 4.29, 11.351], [7.11, 6.326, 10.783], [9.398, 4.539, 7.083], [5.057, 4.369, 7.933], [8.849, 8.543, 5.928], [2.846, 0.21, 5.356], [2.958, 7.169, 11.421], [0.757, 1.27, 8.62], [10.086, 7.746, 5.206], [2.122, 8.178, 5.727], [1.486, 7.211, 13.722], [9.287, 10.011, 11.178], [7.41, 8.107, 5.295], [7.438, 3.297, 8.308], [5.8, 2.478, 9.792], [5.612, 6.641, 6.542], [4.61, 7.766, 9.288], [7.933, 5.868, 12.081], [5.364, 5.053, 6.502], [0.487, 2.683, 9.418], [3.421, 3.823, 11.402], [6.166, 9.104, 7.366], [8.04, 3.655, 6.831], [3.987, 5.084, 10.392], [9.95, 5.785, 9.115], [9.356, 7.362, 8.921], [9.86, 1.13, 7.815], [0.2, 9.532, 10.651], [6.064, 0.701, 11.791], [7.928, 0.459, 18.146], [2.357, 2.89, 5.308], [7.944, 7.295, 9.797], [8.017, 10.081, 15.212], [6.804, 4.389, 6.021], [1.254, 3.682, 15.874], [1.598, 4.3, 7.318], [1.685, 5.281, 15.542], [5.981, 8.136, 6.058], [10.465, 8.247, 9.673], [1.528, 5.65, 5.107], [5.138, 1.265, 10.612], [9.491, 1.085, 6.228], [6.131, 3.828, 9.042], [8.904, 10.156, 5.776], [3.611, 9.394, 7.554], [0.962, 7.053, 5.789], [3.52, 4.408, 12.881], [9.565, 4.877, 13.884], [1.254, 9.124, 11.867], [1.012, 0.116, 9.705], [6.605, 5.036, 9.988], [2.332, 8.135, 12.624], [4.264, 6.745, 10.555], [8.875, 8.168, 7.502], [4.966, 9.235, 8.445], [0.256, 5.11, 7.821], [5.706, 7.004, 11.423], [0.321, 2.989, 11.011], [3.306, 9.262, 5.954], [8.75, 4.534, 12.522], [4.965, 10.489, 9.515], [8.444, 2.309, 6.008], [2.586, 6.664, 23.831], [9.207, 9.292, 16.07], [2.582, 1.415, 23.834], [2.554, 8.056, 19.744], [6.084, 9.104, 23.889], [9.59, 0.612, 20.115], [4.331, 1.454, 21.879], [7.768, 5.842, 18.166], [9.584, 5.293, 22.359], [4.334, 2.708, 23.463], [0.835, 7.956, 23.461], [9.645, 4.726, 18.178], [7.833, 7.957, 23.461], [9.587, 8.309, 20.013], [0.785, 7.063, 19.777], [0.88, 0.242, 18.182], [7.833, 1.457, 21.878], [0.834, 2.706, 23.462], [0.979, 1.526, 19.74], [2.584, 9.105, 23.893], [6.61, 9.582, 15.916], [0.835, 4.178, 22.073], [0.83, 1.456, 21.877], [2.584, 3.856, 23.891], [9.582, 6.661, 23.831], [7.831, 6.707, 21.876], [4.069, 0.23, 18.099], [2.584, 9.265, 18.054], [6.082, 6.664, 23.831], [9.584, 3.852, 23.884], [1.084, 5.759, 18.1], [2.586, 0.043, 22.364], [9.548, 9.622, 18.351], [6.084, 1.415, 23.834], [6.084, 5.293, 22.36], [0.504, 3.374, 19.092], [9.63, 5.678, 20.079], [7.795, 7.094, 19.81], [4.289, 1.305, 19.776], [7.833, 9.43, 22.073], [6.084, 0.044, 22.364], [9.584, 9.101, 23.884], [6.084, 3.855, 23.888], [7.692, 1.602, 19.71], [4.332, 6.705, 21.874], [0.562, 8.18, 17.984], [6.023, 8.035, 19.93], [2.383, 3.23, 16.926], [6.159, 5.503, 20.192], [4.334, 4.178, 22.074], [4.333, 7.955, 23.461], [6.884, 4.008, 16.474], [2.844, 2.693, 19.773], [7.834, 2.708, 23.462], [0.978, 7.067, 16.137], [6.347, 4.333, 18.371], [4.334, 9.428, 22.074], [2.554, 5.58, 20.261], [2.478, 4.276, 18.656], [4.369, 6.858, 19.658], [9.585, 0.043, 22.362], [0.838, 9.429, 22.075], [2.584, 5.293, 22.361], [7.833, 4.18, 22.072], [6.088, 0.284, 20.212], [8.237, 3.378, 18.932], [7.894, 8.345, 18.155], [9.67, 6.25, 16.446], [10.229, 3.582, 16.523], [9.584, 1.411, 23.834], [0.833, 6.704, 21.877], [4.327, 8.043, 17.991], [2.266, 8.599, 16.226], [1.76, 3.771, 11.293], [1.344, 4.969, 13.256], [7.875, 3.227, 12.923], [4.584, 4.911, 15.211], [7.791, 7.256, 16.206], [2.548, 0.228, 20.272], [3.836, 2.231, 11.135], [1.412, 0.362, 14.234], [8.451, 3.29, 15.15], [5.767, 8.542, 13.527], [4.37, 5.141, 18.3], [6.001, 9.529, 18.123], [1.245, 3.054, 14.423], [8.242, 0.907, 12.386], [6.297, 6.983, 14.745], [3.593, 8.876, 13.286], [5.8, 2.581, 19.195]]}, "structure_after_r2SCAN": {"cell_angstrom": [10.5, 10.5, 29.0], "elements": "O O O O Si O O Si O O O Si O O Si O O Si O O O O O O O O O O Si O Si O Si O O Si O Si O O O O Si O Si O O Si O O Si Si Si O O Si O O O O O Si Si O Si Si O Si Si Si O O O O O O O O O O Hf Hf Hf Hf Hf O Hf O O Hf Hf O O O O O O O O Hf O O O Hf Hf O Hf O O Hf Hf O Hf O O Hf O O O O O O Hf O O Hf Hf Hf O O Hf Hf Hf O Hf O O O O O O O O O O O Y O Rb Y O O Rb Y Y O Y O Y O O O", "tags": "010000101011000010001100101101100111011101101010101010001111111000110110212121212221211122121222221122121221111222212111122112112111222211111221111111111111111111", "positions_angstrom": [[1.927, 1.31, 7.503], [8.696, 1.428, 14.683], [3.949, 4.829, 5.732], [0.362, 1.265, 5.382], [1.901, 1.433, 5.87], [4.692, 8.739, 5.248], [8.166, 9.749, 13.547], [2.369, 4.428, 5.862], [10.556, 1.934, 11.94], [0.579, 6.617, 7.306], [10.116, 4.425, 11.311], [7.188, 6.391, 10.716], [9.398, 4.539, 7.083], [5.057, 4.369, 7.933], [8.849, 8.543, 5.928], [2.846, 0.21, 5.356], [3.035, 7.093, 11.454], [0.757, 1.27, 8.62], [10.086, 7.746, 5.206], [2.122, 8.178, 5.727], [1.718, 7.49, 13.708], [9.404, 10.118, 11.071], [7.41, 8.107, 5.295], [7.438, 3.297, 8.308], [5.853, 2.544, 9.881], [5.612, 6.641, 6.542], [4.62, 7.785, 9.296], [8.099, 6.003, 11.968], [5.364, 5.053, 6.502], [0.536, 2.709, 9.388], [3.593, 3.814, 11.389], [6.166, 9.104, 7.366], [8.04, 3.655, 6.831], [4.148, 5.075, 10.371], [9.95, 5.795, 9.111], [9.398, 7.386, 8.895], [9.86, 1.13, 7.815], [0.292, 9.55, 10.582], [6.195, 0.663, 11.785], [8.392, 0.919, 17.893], [2.357, 2.89, 5.308], [7.976, 7.395, 9.743], [8.408, 10.383, 15.043], [6.804, 4.389, 6.021], [1.599, 3.997, 15.713], [1.598, 4.3, 7.318], [2.027, 5.566, 15.326], [5.981, 8.136, 6.058], [10.536, 8.245, 9.641], [1.528, 5.65, 5.107], [5.237, 1.252, 10.63], [9.491, 1.085, 6.228], [6.151, 3.865, 9.047], [8.904, 10.156, 5.776], [3.611, 9.394, 7.554], [0.962, 7.053, 5.789], [3.698, 4.434, 12.845], [9.798, 5.162, 13.755], [1.402, 9.185, 11.748], [1.114, 0.117, 9.65], [6.712, 5.092, 9.922], [2.533, 8.291, 12.511], [4.359, 6.738, 10.555], [8.875, 8.168, 7.502], [4.966, 9.235, 8.445], [0.256, 5.11, 7.821], [5.797, 7.035, 11.384], [0.506, 3.086, 10.969], [3.306, 9.262, 5.954], [8.97, 4.729, 12.432], [5.021, 10.51, 9.506], [8.444, 2.309, 6.008], [3.052, 7.172, 23.59], [9.635, 9.664, 15.874], [3.048, 1.923, 23.592], [3.012, 8.529, 19.494], [6.55, 9.612, 23.648], [10.052, 1.087, 19.876], [4.797, 1.963, 21.638], [8.19, 6.282, 17.933], [10.051, 5.801, 22.118], [4.8, 3.216, 23.222], [1.302, 8.465, 23.22], [10.083, 5.175, 17.987], [8.299, 8.465, 23.22], [10.051, 8.784, 19.778], [1.247, 7.537, 19.534], [1.339, 0.692, 17.936], [8.3, 1.965, 21.637], [1.301, 3.215, 23.221], [1.442, 1.986, 19.494], [3.051, 9.613, 23.652], [7.006, 9.926, 15.758], [1.302, 4.686, 21.832], [1.296, 1.964, 21.636], [3.051, 4.364, 23.65], [10.049, 7.169, 23.59], [8.298, 7.215, 21.635], [4.52, 0.667, 17.863], [3.037, 9.695, 17.779], [6.549, 7.172, 23.59], [10.051, 4.361, 23.643], [1.545, 6.208, 17.861], [3.053, 0.551, 22.123], [10.009, 10.059, 18.097], [6.55, 1.923, 23.592], [6.55, 5.802, 22.119], [0.968, 3.858, 18.916], [10.086, 6.162, 19.85], [8.249, 7.554, 19.569], [4.746, 1.756, 19.53], [8.3, 9.938, 21.832], [6.55, 0.552, 22.122], [10.051, 9.609, 23.643], [6.551, 4.363, 23.647], [8.156, 2.052, 19.464], [4.798, 7.213, 21.633], [1.017, 8.629, 17.744], [6.475, 8.496, 19.707], [2.769, 3.582, 16.734], [6.604, 5.973, 19.959], [4.8, 4.686, 21.833], [4.8, 8.464, 23.22], [7.28, 4.39, 16.274], [3.318, 3.151, 19.518], [8.301, 3.216, 23.221], [1.412, 7.421, 15.916], [6.772, 4.774, 18.153], [4.8, 9.936, 21.833], [3.017, 6.049, 20.015], [2.931, 4.729, 18.417], [4.821, 7.315, 19.414], [10.052, 0.551, 22.12], [1.304, 9.938, 21.834], [3.051, 5.801, 22.12], [8.3, 4.688, 21.831], [6.554, 0.748, 19.975], [8.676, 3.847, 18.735], [8.348, 8.778, 17.928], [10.096, 6.665, 16.244], [10.597, 3.94, 16.408], [10.051, 1.919, 23.593], [1.299, 7.212, 21.636], [4.791, 8.478, 17.753], [2.733, 8.96, 15.98], [1.958, 3.828, 11.187], [1.567, 5.228, 13.095], [8.119, 3.422, 12.838], [4.992, 5.23, 14.962], [8.176, 7.613, 15.982], [3.005, 0.706, 20.042], [3.938, 2.183, 11.217], [2.038, 0.781, 13.806], [8.832, 3.541, 15.047], [6.055, 8.907, 13.361], [4.813, 5.588, 18.052], [6.456, 9.967, 17.935], [1.428, 3.339, 14.279], [8.459, 1.097, 12.268], [6.611, 7.364, 14.571], [3.848, 9.066, 12.983], [6.256, 3.015, 18.947]]}, "run_times": ["melt and quench of 2 cells with the learned potential PET-MAD, 64 runs (162 atoms): 2,376 to 4,956 s each on 4 vCPUs (AMD EPYC, Intel Xeon).", "r²SCAN relaxation, 126 runs (162 atoms): 130 to 880 s each on 16 vCPUs (AMD EPYC, Intel Xeon).", "HSE06 single point, 4 runs (162 atoms): 788 to 1,684 s each on 16 vCPUs (Intel Xeon)."]}